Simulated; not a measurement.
{"formula": "NiAl2TeO6", "space_group": "C2/c", "property": "electric field gradients and quadrupole couplings", "method": {"name": "r²SCAN+U (U = 2.4 eV on Ni)", "program": "our DFT code", "known_error": "In our tests on 74 crystals, none a known magnet or with a U, 83 quadrupole couplings lay typically 10% from the measured ones, but small ones can be far off, and in four salts with nearly degenerate d orbitals Fe's Mössbauer splittings were mostly 1.6 to 3 times too large."}, "notes": ["The gradients are for atoms at rest. Vzz is the tensor's principal value of largest size. A coupling is the size of eQVzz/h, for the isotope's tabulated quadrupole moment Q (Stone, IAEA, INDC(NDS)-0833, 2021). A site's number counts its element's sites in the structure's order.", "Spin–orbit coupling is left out, which can move the gradients at and beside Te. In our tests it moved some heavy elements' by next to nothing, and Bi's in Bi₂Se₃ by over half.", "The gradient at Ni is less sure than the known error says. In our repeats of gradients over 0.3 × 10²¹ V/m² that passed our other checks, our DFT code's and VASP's sizes differed by over a quarter at 17 of 48 sites of Ni and 12 of 44 of Ir, against 4% of all others.", "The gradients are those of the magnetic state, whose order, uneven filling of the orbitals or slight distortion can give a site a gradient or an asymmetry that the structure's symmetry forbids. Where it makes a site's atoms differ, the largest is given. An NQR line leaves out the hyperfine field of that order, which would split it.", "The remaining notes are on the crystal's structure and ground state.", "In our tests on oxides of divalent Mn or Ni, the gap in r²SCAN with a U was mostly too narrow, by up to 1.8 eV.", "r²SCAN+U can choose the wrong magnetic order, or give one to a crystal that really has none."], "caution": "Some of these results are doubtful; see the notes after them.", "structure": {"cell": {"a": 10.09, "b": 8.578, "c": 5.442, "beta": 104.08}, "sites": [["Ni", "4e", 0, 0.0906, 0.25], ["Al", "8f", 0.2089, 0.4047, 0.2636], ["Te", "4e", 0, 0.7178, 0.25], ["O", "8f", 0.105, 0.1083, 0.6447], ["O", "8f", 0.1196, 0.2391, 0.1136], ["O", "8f", 0.1641, 0.4447, 0.5443]], "relaxed_in": "r²SCAN+U (U = 2.4 eV on Ni)", "starting_structure": "a calculated one from the Alexandria database"}, "values": {"sites": {"Ni": {"Vzz_1e21_V_per_m2": 3.88, "asymmetry": 0.01, "isotope": "61Ni", "quadrupole_coupling_size_MHz": 15.2, "highest_NQR_line_MHz": 7.6}, "Al": {"Vzz_1e21_V_per_m2": -1.76, "asymmetry": 0.91, "Vzz_axis": "at 27° to its shortest bond (to O)", "isotope": "27Al", "quadrupole_coupling_size_MHz": 6.23, "highest_NQR_line_MHz": 1.67}, "Te": {"Vzz_1e21_V_per_m2": -32.3, "asymmetry": 0.62}, "O1": {"Vzz_1e21_V_per_m2": 7.36, "asymmetry": 0.46, "isotope": "17O", "quadrupole_coupling_size_MHz": 4.56, "highest_NQR_line_MHz": 1.32}, "O2": {"Vzz_1e21_V_per_m2": -6.31, "asymmetry": 0.68, "isotope": "17O", "quadrupole_coupling_size_MHz": 3.91, "highest_NQR_line_MHz": 1.09}, "O3": {"Vzz_1e21_V_per_m2": -3.8, "asymmetry": 0.33, "isotope": "17O", "quadrupole_coupling_size_MHz": 2.35, "highest_NQR_line_MHz": 0.691}}}, "ground_state": {"method": "r²SCAN+U", "program": "our DFT code", "energy_above_hull_meV_per_atom": 70, "magnetic_order": "antiferromagnetic", "kind_of_order_is_decided_in_this_method": false}, "notes_on_the_results": {"notes": ["By Löwdin's projections, Al's p orbital along the axis of Vzz holds 0.41 electrons, and the two across it 0.42 each on average. These counts move charge from anions to cations, so they compare only between sites with like neighbours, and to about 0.03 electron. In our tests an imbalance of under 0.2 electron followed the gradient poorly.", "Where the asymmetry is near 1, Vzz's sign and axis say little.", "The remaining notes are on the crystal's structure and ground state.", "The magnetic order is undecided, since the lowest states are too close to rank with confidence."]}, "run_times": {"this_property": ["Our DFT code, r²SCAN+U single point with electric field gradients (40 atoms, 90 k-points, spin-polarised): 1.7 min on 16 vCPUs (Intel Xeon).", "Our DFT code, r²SCAN+U single point (40 atoms, 90 k-points, spin-polarised): 47 s on 16 vCPUs (AMD EPYC).", "Together these used 40 vCPU-minutes."]}}